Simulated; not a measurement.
{"formula": "Rb6Sn2S7", "space_group": "P2_12_12_1", "property": "Bader charges", "method": {"name": "r²SCAN+rVV10, with Bader's analysis of the density", "program": "our DFT code", "known_error": "In our tests on over 100 crystals, our DFT code's and VASP's mean charges of an element differed by 0.01 e in the median, and by about 0.3 e at most, in perchlorates, where our DFT code's match a calculation with all the electrons."}, "notes": ["Sites are numbered by element in the order of the structure's list, and are given only where an element's atoms differ by 0.05 e or more.", "A Bader charge is not an oxidation state: in a salt it's usually smaller, and in an alloy it also counts how the atoms share the space.", "Our own script averages the atoms' charges, and gives any maximum of the density on a bond between two like atoms of a non-metal or metalloid to those atoms.", "The values leave out spin–orbit coupling.", "The remaining notes are on the crystal's structure and ground state.", "The gap in r²SCAN+rVV10 is typically 20 to 30% too narrow, by our tests."], "values": {"mean_charges_e": {"Rb": 0.82, "Sn": 1.55, "S": -1.14}, "charges_of_unlike_sites_e": {"S1": -1.17, "S2": -1.13, "S3": -1.14, "S4": -1.18, "S5": -1.05, "S6": -1.17, "S7": -1.17}, "mean_basin_volumes_Å3": {"Rb": 29.2, "Sn": 18.4, "S": 38.5}}, "structure": {"cell": {"a": 9.849, "b": 13.446, "c": 14.83}, "sites": [["Rb", "4a", 0.0277, 0.1656, 0.1898], ["Rb", "4a", 0.0674, 0.8169, 0.8817], ["Rb", "4a", 0.1414, 0.656, 0.6432], ["Rb", "4a", 0.154, 0.568, 0.0868], ["Rb", "4a", 0.2251, 0.8701, 0.4315], ["Rb", "4a", 0.245, 0.1177, 0.6202], ["Sn", "4a", 0.0754, 0.3924, 0.862], ["Sn", "4a", 0.1194, 0.3966, 0.3801], ["S", "4a", 0.0223, 0.5053, 0.4897], ["S", "4a", 0.021, 0.417, 0.2366], ["S", "4a", 0.0937, 0.3245, 0.0083], ["S", "4a", 0.107, 0.229, 0.433], ["S", "4a", 0.1317, 0.5729, 0.8621], ["S", "4a", 0.1569, 0.8993, 0.6801], ["S", "4a", 0.2034, 0.2992, 0.7565]], "relaxed_in": "r²SCAN+rVV10", "starting_structure": "a calculated one from the Materials Project"}, "ground_state": {"method": "r²SCAN+rVV10", "program": "our DFT code", "energy_above_hull_meV_per_atom": 0, "magnetic_order": "none"}, "run_times": {"this_property": ["Our DFT code, r²SCAN+rVV10 single point with Bader charges (60 atoms, 24 k-points): 2.6 min on 16 vCPUs (Intel Xeon)."]}}